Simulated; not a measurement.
{"formula": "Bi2S3", "space_group": "Pnma", "property": "barrier to an ion's migration", "of": {"ion": "Bi", "charge": 3, "mechanism": "vacancy", "path": "the easiest that leads in all three directions"}, "method": {"name": "r²SCAN+rVV10 in a supercell, on paths from nudged elastic bands in the learned potential PET-MAD", "program": "Our DFT code, with UPET 0.3.1 and ASE 3.30 for the paths"}, "notes": ["The barrier is the least energy, above the lowest form of one isolated vacancy, at which the hops that were found join into one network in three directions. The energy to make the vacancy, its binding to other defects, and zero-point motion are left out.", "The supercell has 60 atoms and repeats every 11.1 Å, with the crystal's lattice held. The vacancy is made by removing Bi³⁺, against a uniform background charge, so no polaron goes with it. A real vacancy may take a lower charge than that.", "The potential's own values and the size corrections come from structures that the learned potential PET-MAD relaxed and DFT didn't. The potential was trained on r²SCAN, and has no notion of charge.", "Each energy has its own size correction, for the strain between the defect and its periodic copies, which the potential finds in a cell of 240 atoms. By a sum over point charges, the charge's interaction with its copies makes the barrier too high by about 1.6 eV divided by the static permittivity, which wasn't calculated.", "An element's sites are numbered in the order in which the structure lists them.", "Fixed settings of the search for hops, unless a run says otherwise: BFGS relaxes the defect's forms to 0.015 eV/Å or for 150 steps, whichever comes first. A band starts with 5 to 9 images between its ends, and has springs of 1 eV/Å² and the improved tangent. FIRE moves it to 0.3 eV/Å or for 25 steps, and then, with its top image climbing and looser limits for the others, to 0.04 eV/Å or for 80 steps. A band that passes a resting place is split there. A top image that hasn't settled is then moved on its own, by BFGS. A hop is given up if its ends relax to other places, if over 0.12 eV/Å is left on its top image, or if an atom jumps over 2.2 Å between images. In a larger cell BFGS relaxes each form and saddle to 0.01 eV/Å or for 110 steps, with a saddle kept from moving along its band. Any band still running 120 minutes into the search is stopped, and so is any relaxation at 180 minutes.", "Fixed settings of DFT's correction of a hop: it takes up to 10 quasi-Newton steps, which start from the potential's force constants and move no atom over 0.2 Å. They end once the next is predicted to change the energy by under 0.02 eV, or 0.06 after the last that is allowed, and that change is added. A saddle whose first forces reach 0.15 eV/Å (rms) is also tested by a step off it, if any step is left.", "The values leave out spin–orbit coupling.", "The remaining notes are on the crystal's structure and ground state.", "Without spin–orbit coupling, the gap in r²SCAN+rVV10 of a compound of Pb, Bi or Po can be far wider than the real one, as it is in PbTe and Bi₂Te₃.", "With spin–orbit coupling a gap in r²SCAN+rVV10 is usually too narrow, so it needn't be nearer the real one than the gap without."], "caution": "Some of these results are doubtful; see the notes after them.", "structure": {"cell": {"a": 11.361, "b": 3.987, "c": 11.076}, "sites": [["Bi", "4c", 0.0133, 0.25, 0.1743], ["Bi", "4c", 0.3393, 0.25, 0.9672], ["S", "4c", 0.0491, 0.25, 0.6286], ["S", "4c", 0.2141, 0.25, 0.3067], ["S", "4c", 0.3784, 0.25, 0.5572]], "relaxed_in": "r²SCAN+rVV10", "starting_structure": "a measured one from the Crystallography Open Database"}, "values": {"barrier_in_all_three_directions_eV": 1.73, "hops_calculated_in_DFT": [{"between": "Bi1 and Bi2", "length_Å": 4.74, "saddle_above_the_lowest_form_eV": 1.57}, {"between": "Bi1 and Bi2", "length_Å": 4.16, "saddle_above_the_lowest_form_eV": 1.67}, {"between": "Bi1 and Bi2", "length_Å": 4.36, "direction": "in the ac plane", "saddle_above_the_lowest_form_eV": 1.73}, {"between": "Bi2 and Bi2", "length_Å": 4.22, "saddle_above_the_lowest_form_eV": 1.77}], "neighbours_of_the_moving_ion": {"at_the_limiting_saddle": "4 S at 2.63 to 2.80 Å", "nearest_other_atom_there": "Bi at 4.04 Å", "nearest_S_there_had_they_not_moved": "2.06 to 3.25 Å", "nearest_S_when_it_is_on_its_lattice_site": "5 at 2.61 to 2.96 Å"}, "size_correction_in_the_barrier_eV": -0.09, "by_the_learned_potential_alone": {"barrier_in_all_three_directions_eV": 1.62, "energies_along_the_limiting_hop_without_size_correction_eV": [0.0, 0.33, 0.58, 0.8, 1.23, 1.71, 1.07, 0.42, 0.3], "limiting_hop_bows_by_Å": 0.5}}, "ground_state": {"method": "r²SCAN+rVV10", "program": "our DFT code", "energy_above_hull_meV_per_atom": 0, "magnetic_order": "none"}, "notes_on_the_results": {"notes": ["As the potential relaxes it, without DFT, the vacancy is lowest at Bi1. It is 0.25 eV higher at Bi2.", "On the potential's vacancy and saddle, r²SCAN+rVV10 found forces of 0.10 eV/Å (rms). Relaxing them in r²SCAN+rVV10 moved atoms by up to 0.18 Å. That took 1 step for the vacancy and 1 step for the saddle.", "The easiest path, which crosses the crystal along b, takes 1.41 eV, by a calculation that rests partly on structures which only the potential relaxed.", "To the potential this lattice is squeezed, with a mean pressure of 1.1 GPa, which can shift its own values.", "In the supercell the potential has 1.29 eV for the saddle that limits its own easiest path, and on the same structures, with no atom moved, a second potential, PET-OMat, has 1.21 eV.", "The search follows a limited number of forms and hops, and can miss a lower path. Of 12 candidate hops, 8 were followed to a saddle.", "The remaining notes are on the crystal's structure and ground state.", "Only estimates put some other structures of this formula higher, so one may still be lower. They rest partly on a stored DFT result in ABINIT's r²SCAN, shifted by a fit to the scale of our DFT code's r²SCAN+rVV10, and partly on a structure that a learned potential relaxed, and DFT didn't."]}, "run_times": {"this_property": ["The learned potential PET-MAD, relaxations and nudged elastic bands for a vacancy's hops (59 atoms, at least 8 paths, minima and saddles relaxed again with 239 atoms): 5.3 min on 16 vCPUs (Intel Xeon).", "The learned potential PET-MAD, finite-difference Hessian to precondition DFT's steps, 5 runs (59 atoms): 30 to 38 s each on 4 vCPUs (AMD EPYC), summing to 2.8 min.", "Our DFT code, r²SCAN+rVV10 single point, 10 runs (59 atoms, 1 k-point, charged cell): 20 to 29 s each on 4 vCPUs (AMD EPYC), summing to 4.0 min.", "Together these used 1.9 vCPU-hours."]}}